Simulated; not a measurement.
{"formula": "InGeAsS", "space_group": "P3m1", "property": "dielectric response", "method": {"name": "r²SCAN perturbation theory for the field, and r²SCAN+rVV10 finite displacements for the vibrations, at 0 K", "program": "dft", "known_error": "In our tests against measurements, in r²SCAN, electronic permittivities of main-group and closed-shell compounds were typically 4% too high (65 crystals), and static ones under 20 were 4% off (85, mostly measured at room temperature)."}, "notes": ["In our tests on crystals that have gaps under 1.5 eV and no Pb or Bi, the electronic permittivity was up to 40% off.", "The indices and the reflectance, at normal incidence, hold well below the gap and above the vibrations, and the polarisability is by Clausius and Mossotti's relation. A single permittivity is a mean over directions, and the single index and the reflectance follow from the mean electronic permittivity. The principal indices are listed lowest first, and the birefringence is their spread.", "Tensors have x along a and y in the plane of a and b, and a Born tensor is that of the atom at its site's listed position, with a row for each direction of the field.", "The listed frequencies are harmonic, at Γ and transverse, with each degenerate set given once. Stability away from Γ wasn't calculated.", "The static permittivity is for a cell that keeps its shape, so it leaves out any part from a piezoelectric strain."], "caution": "Some of these results are doubtful; see the notes after them.", "structure": {"cell": {"a": 3.823, "c": 7.975}, "sites": [["In", "1a", 0, 0, 0], ["Ge", "1a", 0, 0, 0.329], ["As", "1b", "1/3", "2/3", 0.468], ["S", "1c", "2/3", "1/3", 0.8502]], "relaxed_in": "r²SCAN+rVV10", "starting_structure": "a calculated one from the Alexandria database"}, "values": {"static_permittivity": 10.8, "electronic_permittivity": 9.13, "ionic_permittivity": 1.7, "refractive_index": 3.02, "principal_refractive_indices": [2.793, 3.131, 3.131], "birefringence": 0.338, "reflectance_below_the_gap": 0.253, "electronic_polarisability_Å3_per_formula_unit": 17.6, "static_permittivity_tensor": [[12.0, 0, 0], [0, 12.0, 0], [0, 0, 8.43]], "electronic_permittivity_tensor": [[9.8, 0, 0], [0, 9.8, 0], [0, 0, 7.8]], "born_charges_e": [{"site": "In", "mean": 2.21, "tensor": [[2.57, 0, 0], [0, 2.57, 0], [0, 0, 1.5]]}, {"site": "Ge", "mean": 0.94, "tensor": [[1.21, 0, 0], [0, 1.21, 0], [0, 0, 0.4]]}, {"site": "As", "mean": -0.93, "tensor": [[-1.22, 0, 0], [0, -1.22, 0], [0, 0, -0.35]]}, {"site": "S", "mean": -2.23, "tensor": [[-2.57, 0, 0], [0, -2.57, 0], [0, 0, -1.55]]}], "infrared_active_frequencies_cm-1": [50, 141, 256, 260, 270, 298], "permittivity_that_each_adds": [0.04, 0.0, 0.0, 1.45, 0.16, 0.05], "other_optical_frequencies_cm-1": [], "highest_polar_longitudinal_frequency_cm-1": 301}, "ground_state": {"method": "r²SCAN+rVV10", "program": "dft", "energy_above_hull_meV_per_atom": 56, "magnetic_order": "none"}, "notes_on_the_results": {"notes": ["The least direct gap is only 0.91 eV in r²SCAN+rVV10, whose gaps are usually too narrow, so the electronic permittivity and the figures that grow with it may be too large. In our tests r²SCAN's ε∞ was 7% above measurement in GaAs, but 29% in Cu₂O, whose band edge has d states.", "Of the 1.70 that the ions add to the mean permittivity, 1.45 comes from the vibration at 260 cm⁻¹ (kinetic energy 72% S and 18% In) and 0.16 from that at 270 cm⁻¹ (45% S, 27% Ge and 19% As). The polar vibrations' mean frequency, weighted by what each adds and taken over inverse squares, is 262 cm⁻¹. That leaves out those under 260 cm⁻¹, which together add only 0.05.", "The lowest optical vibration's kinetic energy is 41% In, 25% As and 25% Ge, and the highest one's 37% Ge, 28% S, 20% In and 15% As.", "The remaining notes are on the crystal's structure and ground state.", "At its size, the gap in r²SCAN+rVV10 is typically 20 to 40% too narrow, by our tests, and can be under half the real one."]}, "run_times": {"this_property": ["r²SCAN+rVV10 finite-difference Γ-point phonons with their ground state (4 atoms, 243 k-points): 17 s on 16 vCPUs (Intel Xeon).", "r²SCAN DFPT permittivity and Born charges with their ground state (4 atoms, 243 k-points, 486-point k-mesh for the density and further k-points of its own for the field's response): 93 s on 4 vCPUs (AMD EPYC).", "Together these used 11 vCPU-minutes."]}}